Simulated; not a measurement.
{"formula": "Sc6MgNi5", "space_group": "Cmmm", "property": "electric field gradients and quadrupole couplings", "method": {"name": "r²SCAN", "program": "our DFT code", "known_error": "In our tests on 74 crystals, 83 quadrupole couplings of various elements lay typically 10% from the measured ones, and within 25% four times in five, though small ones can be far off."}, "notes": ["The gradients are for atoms at rest. Vzz is the tensor's principal value of largest size. A coupling is the size of eQVzz/h, for the isotope's tabulated quadrupole moment Q (Stone, IAEA, INDC(NDS)-0833, 2021). A site's number counts its element's sites in the structure's order."], "caution": "Some of these results are doubtful; see the notes after them.", "structure": {"cell": {"a": 4.52, "b": 13.543, "c": 6.485}, "sites": [["Sc", "4k", 0, 0, 0.268], ["Sc", "8n", 0, 0.3265, 0.2575], ["Mg", "2b", 0.5, 0, 0], ["Ni", "2c", 0.5, 0, 0.5], ["Ni", "4i", 0, 0.1615, 0], ["Ni", "4j", 0, 0.1671, 0.5]], "relaxed_in": "r²SCAN", "starting_structure": "a calculated one from the Alexandria database"}, "values": {"sites": {"Sc1": {"Vzz_1e21_V_per_m2": -1.2, "asymmetry": 0.23, "Vzz_axis": "along b", "isotope": "45Sc", "quadrupole_coupling_size_MHz": 6.36, "highest_NQR_line_MHz": 1.36}, "Sc2": {"Vzz_1e21_V_per_m2": 0.84, "asymmetry": 0.42, "Vzz_axis": "at 14° to its shortest bond (to Ni)", "isotope": "45Sc", "quadrupole_coupling_size_MHz": 4.45, "highest_NQR_line_MHz": 0.937}, "Mg": {"Vzz_1e21_V_per_m2": 0.24, "asymmetry": 0.06, "isotope": "25Mg", "quadrupole_coupling_size_MHz": 1.16, "highest_NQR_line_MHz": 0.349}, "Ni1": {"Vzz_1e21_V_per_m2": 2.03, "asymmetry": 0.37, "isotope": "61Ni", "quadrupole_coupling_size_MHz": 7.94, "highest_NQR_line_MHz": 4.06}, "Ni2": {"Vzz_1e21_V_per_m2": -0.31, "asymmetry": 0.85, "isotope": "61Ni", "quadrupole_coupling_size_MHz": 1.21, "highest_NQR_line_MHz": 0.675}, "Ni3": {"Vzz_1e21_V_per_m2": -0.83, "asymmetry": 0.63, "isotope": "61Ni", "quadrupole_coupling_size_MHz": 3.26, "highest_NQR_line_MHz": 1.74}}}, "ground_state": {"method": "r²SCAN", "program": "our DFT code", "energy_above_hull_meV_per_atom": 53, "magnetic_order": "none"}, "notes_on_the_results": {"notes": ["The gradient at Ni1, Ni2 and Ni3 is less sure than the known error says. In our repeats of gradients over 0.3 × 10²¹ V/m² that passed our other checks, our DFT code's and VASP's sizes differed by over a quarter at 17 of 48 sites of Ni and 12 of 44 of Ir, against 4% of all others.", "At Mg, Ni1, Ni2 and Ni3, a coarser mesh of k-points may change the gradient by up to a quarter, or by 0.04 × 10²¹ V/m² where it is small.", "Where the asymmetry is near 1, Vzz's sign and axis say little."]}, "run_times": {"this_property": ["Our DFT code, r²SCAN single point with electric field gradients (12 atoms, 960 k-points): 29 s on 16 vCPUs (Intel Xeon).", "Our DFT code, r²SCAN single point with electric field gradients (12 atoms, 432 k-points): 49 s on 4 vCPUs (Intel Xeon).", "Together these used 11 vCPU-minutes."]}}